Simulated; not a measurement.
{"formula": "Ag7SbTe6", "space_group": "R3", "property": "Mössbauer parameters", "of": {"nucleus": "121Sb"}, "method": {"name": "r²SCAN+rVV10", "program": "dft", "known_error": "In our tests its isomer shifts missed 16 measured ones by 0.5 mm/s on average, and its quadrupole couplings missed 83 measured ones of various elements, three of them Sb's, by 10% in the median."}, "notes": ["The parameters are for atoms at rest. Velocities are for the γ ray of 37.13 keV. The coupling is eQVzz, for the ground level's tabulated quadrupole moment Q of −543 mb (Stone, IAEA, INDC(NDS)-0833, 2021).", "The isomer shift is against InSb, from the density at the nucleus by a straight line that is fitted to the measured shifts of 16 sites. In our tests that line put InSb itself at +0.47 mm/s, and not at zero. How well it ranks similar crystals hasn't been tested.", "Spin–orbit coupling is left out, which can move the gradients at and beside Sb and Te. In our tests it moved some heavy elements' by next to nothing, and Bi's in Bi₂Se₃ by over half."], "structure": {"cell": {"a": 7.488, "c": 22.611}, "sites": [["Ag", "3a", 0, 0, 0], ["Ag", "9b", 0.0041, 0.3111, 0.531], ["Ag", "9b", 0.0158, 0.6919, 0.8009], ["Sb", "3a", 0, 0, 0.6653], ["Te", "9b", -0.0044, 0.6546, 0.5937], ["Te", "9b", -0.0031, 0.3425, 0.7386]], "relaxed_in": "r²SCAN+rVV10", "starting_structure": "a calculated one from the Alexandria database"}, "values": {"sites": {"Sb": {"isomer_shift_mm_per_s": -5.26, "quadrupole_coupling_mm_per_s": -0.39, "Vzz_1e21_V_per_m2": 0.89, "asymmetry": 0, "Vzz_axis": "along c"}}}, "ground_state": {"method": "r²SCAN+rVV10", "program": "dft", "energy_above_hull_meV_per_atom": 59, "magnetic_order": "none"}, "notes_on_the_results": {"notes": ["By Löwdin's projections, Sb's valence shell holds 1.88 s and 2.73 p electrons, of which the p orbital along the axis of Vzz holds 0.92 electrons, and the two across it 0.91 each on average. These counts move charge from anions to cations, so they compare only between sites with like neighbours, and to about 0.03 electron. In our tests an imbalance of under 0.2 electron followed the gradient poorly. In a few test crystals an s electron was worth about −19 mm/s of shift, and a p electron +1.", "The remaining notes are on the crystal's structure and ground state.", "The ground state's Fermi level lies about 0.3 eV below a gap of about 1.0 eV, with 2 holes between them for every 14 atoms."]}, "run_times": {"this_property": ["r²SCAN+rVV10 single point with electric field gradients, 2 runs (14 atoms): 30 s (245 k-points) and 50 s (648 k-points) on 16 vCPUs (AMD EPYC).", "r²SCAN+rVV10 single point (14 atoms, 245 k-points): 40 s on 16 vCPUs (AMD EPYC).", "Together these used 32 vCPU-minutes."]}}